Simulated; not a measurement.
{"formula": "Cu2Au6Zn", "space_group": "C2/m", "property": "Mössbauer parameters", "of": {"nucleus": "197Au"}, "method": {"name": "r²SCAN", "program": "dft", "known_error": "Those of linear gold(I) were 11 to 38% too small, and those of square-planar gold(III) up to 1.9 mm/s off, most of all where the measured one is near zero."}, "notes": ["Spin–orbit coupling is left out, which can move the gradients at and beside Au. In our tests it moved some heavy elements' by next to nothing, and Bi's in Bi₂Se₃ by over half."], "caution": "Some of these results are doubtful; see the notes after them.", "structure": {"cell": {"a": 8.674, "b": 4.048, "c": 8.387, "beta": 104.08}, "sites": [["Cu", "4i", 0.3231, 0, 0.7709], ["Au", "4i", 0.0032, 0, 0.314], ["Au", "4i", 0.3346, 0, 0.4428], ["Au", "4i", 0.3397, 0, 0.0976], ["Zn", "2a", 0, 0, 0]], "relaxed_in": "r²SCAN", "starting_structure": "a calculated one from the Alexandria database"}, "values": {"sites": {"Au1": {"isomer_shift_mm_per_s": null, "quadrupole_splitting_mm_per_s": 0.88, "Vzz_1e21_V_per_m2": 8.27, "asymmetry": 0.09, "Vzz_axis": "at 16° to its shortest bond (to Zn)"}, "Au2": {"isomer_shift_mm_per_s": null, "quadrupole_splitting_mm_per_s": -0.36, "Vzz_1e21_V_per_m2": -3.42, "asymmetry": 0.19, "Vzz_axis": "along a"}, "Au3": {"isomer_shift_mm_per_s": null, "quadrupole_splitting_mm_per_s": 1.23, "Vzz_1e21_V_per_m2": 11.4, "asymmetry": 0.34, "Vzz_axis": "at 49° to its shortest bond (to Zn)"}}}, "ground_state": {"method": "r²SCAN", "program": "dft", "energy_above_hull_meV_per_atom": 13, "magnetic_order": "none"}, "notes_on_the_results": {"notes": ["The parameters are for atoms at rest. Velocities are for the γ ray of 77.3 keV. The splitting has the sign of eQVzz, for the ground level's tabulated quadrupole moment Q of +547 mb (Stone, IAEA, INDC(NDS)-0833, 2021). A site's number counts its element's sites in the structure's order.", "At Au1 the isomer shift comes out as +0.69 mm/s.", "At Au2 the isomer shift comes out as +0.16 mm/s.", "At Au2, a coarser mesh of k-points changes the quadrupole splitting by 0.02 mm/s.", "At Au3 the isomer shift comes out as +1.03 mm/s.", "By Löwdin's projections in the DFT code, Au1's d orbitals hold 9.77 electrons, and dxy + dx²−y² − (dxz + dyz)/2 − dz² is 0.00, with z along the axis of Vzz; Au2's d orbitals hold 9.77 electrons, and dxy + dx²−y² − (dxz + dyz)/2 − dz² is +0.01, with z along the axis of Vzz; Au3's d orbitals hold 9.77 electrons, and dxy + dx²−y² − (dxz + dyz)/2 − dz² is −0.02, with z along the axis of Vzz. These counts move charge from anions to cations, so they compare only between sites with like neighbours, and to about 0.03 electron. A positive imbalance makes Vzz more positive, but uneven p orbitals, which aren't counted, often outweigh it.", "The isomer shift is against a source in Pt, from the density at the nucleus by a straight line that is fitted to the measured shifts of 12 sites. It misses those by nearly a fifth of their range, so the shift isn't given as a value.", "The remaining notes are on the crystal's structure and ground state.", "The crystal lies 13 meV per atom above another structure of this formula, one built by analogy with a form of Pd₆Cu₂Zn, in space group Fmmm."]}, "run_times": {"this_property": ["r²SCAN single point with electric field gradients (9 atoms, 2,800 k-points): 75 s on 16 vCPUs (Intel Xeon).", "r²SCAN single point with electric field gradients on a coarser k-mesh as a check (9 atoms, 1,296 k-points): 52 s on 4 vCPUs (Intel Xeon).", "r²SCAN single point (9 atoms, 576 k-points): 32 s on 16 vCPUs (Intel Xeon).", "Together these used 32 vCPU-minutes."]}}